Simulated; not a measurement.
{"formula": "Sr2Ga2Al", "space_group": "C2/m", "property": "Bader charges", "method": {"name": "r²SCAN, with Bader's analysis of the density", "program": "our DFT code", "known_error": "In our tests on over 100 crystals, our DFT code's and VASP's mean charges of an element differed by 0.01 e in the median, and by about 0.3 e at most, in perchlorates, where our DFT code's match a calculation with all the electrons."}, "notes": ["Sites are numbered by element in the order of the structure's list, and are given only where an element's atoms differ by 0.05 e or more.", "A Bader charge is not an oxidation state: in a salt it's usually smaller, and in an alloy it also counts how the atoms share the space.", "Our own script averages the atoms' charges, and gives any maximum of the density on a bond between two like atoms of a non-metal or metalloid to those atoms.", "Electrons between the atoms, as in an electride, count as an atom's unless the density has a maximum there."], "structure": {"cell": {"a": 12.126, "b": 4.411, "c": 11.599, "beta": 113.8}, "sites": [["Sr", "4i", 0.108, 0, 0.4015], ["Sr", "4i", 0.2914, 0, 0.8559], ["Ga", "4i", 0.033, 0, 0.9106], ["Ga", "4i", 0.3908, 0, 0.3852], ["Al", "4i", 0.4404, 0, 0.1852]], "relaxed_in": "r²SCAN", "starting_structure": "a calculated one from the Alexandria database"}, "values": {"mean_charges_e": {"Sr": 1.33, "Ga": -1.52, "Al": 0.38}, "charges_of_unlike_sites_e": {"Sr1": 1.29, "Sr2": 1.37}, "mean_basin_volumes_Å3": {"Sr": 22.1, "Ga": 37.6, "Al": 22.6}}, "ground_state": {"method": "r²SCAN", "program": "our DFT code", "energy_above_hull_meV_per_atom": 38, "magnetic_order": "none"}, "notes_on_the_results": {"notes": ["The remaining notes are on the crystal's structure and ground state.", "Another structure of this formula, one from Alexandria in space group C2/m too but with its atoms arranged differently, lies 12 meV per atom below the crystal."]}, "run_times": {"this_property": ["Our DFT code, r²SCAN single point with Bader charges (10 atoms, 384 k-points): 18 s on 16 vCPUs (Intel Xeon)."]}}